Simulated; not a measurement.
{"formula": "TmAu2", "space_group": "I4/mmm", "property": "relaxed structure and ground state", "method": {"name": "PBE0", "program": "our DFT code", "in_general": "The crystal is relaxed with density functional theory in our DFT code, a plane-wave PAW code, using PBE0, a hybrid functional with a quarter of exact exchange, with spin. DFT starts from a learned potential's guess (PET-MAD or PET-OMat) where that lies near the starting structure, and from the starting structure too where the guess goes far. A few collinear magnetic orders are tried wherever a moment survives, and the relaxation keeps the starting symmetry unless such an order lowers it. All this is at 0 K, for perfectly ordered crystals, without zero-point energy, spin–orbit coupling, a Hubbard U or long-range dispersion forces. Here r²SCAN relaxes each crystal first and searches its magnetic orders. PBE0 then relaxes it again on a coarser k-mesh, and its energy is corrected to the usual mesh by the change that r²SCAN shows between the two. In HSE06, where we tested it, that leaves an error of about 2 meV per atom in an insulator, and up to 20 in a metal. Where both functionals give a crystal no moments and a gap of over 0.15 eV, and r²SCAN shows that the coarser mesh displaces its structure, that is corrected in the same way.", "caveats": ["Holding 4f in the core can leave false steps in formation energy against La and Lu, which keep it in the valence. We haven't measured them in PBE0. A frozen 4f shell overstates the lanthanides' contraction. In our r²SCAN tests against measured cells, insulators' volumes were typically 2% too large with Pr or Nd and 1 to 2% too small with Dy to Tm, against 0.5% too large with Y, La or Lu.", "Our PAW files hold the 4f electrons of Tm in the core, as those of a trivalent ion, so its 4f moments and levels are left out unless a method treats that shell by name."]}, "notes": ["Tm is calculated as trivalent, with its 4f electrons held in the core, so their moment and levels are left out. Its PAW file is pslibrary's, regenerated by Quantum ESPRESSO 7.5's atomic code with an added f projector that was set by agreement with VASP.", "Holding 4f in the core can leave false steps in formation energy against La and Lu, which keep it in the valence. We haven't measured them in PBE0. A frozen 4f shell overstates the lanthanides' contraction. In our r²SCAN tests against measured cells, insulators' volumes were typically 2% too large with Pr or Nd and 1 to 2% too small with Dy to Tm, against 0.5% too large with Y, La or Lu.", "PBE0 began from r²SCAN's result, and ran on a coarser k-mesh. Its energy is corrected to the usual mesh by the change that r²SCAN shows between the two, which in a metal leaves it uncertain by 5 to 20 meV per atom."], "structure": {"cell": {"a": 3.671, "c": 8.945}, "sites": [["Tm", "2a", 0, 0, 0], ["Au", "4e", 0, 0, 0.3353]], "relaxed_in": "PBE0", "starting_structure": "a measured one from the Crystallography Open Database", "before_relaxation": {"space_group": "I4/mmm", "cell": {"a": 3.644, "c": 8.896}, "sites": [["Tm", "2a", 0, 0, 0], ["Au", "4e", 0, 0, 0.333]]}}, "values": {"volume_Å3_per_atom": 20.09, "density_g_per_cm3": 15.51, "band_gap_eV": 0.0, "magnetic_order_without_4f_moments": "none"}, "measured": ["Measured at an unlisted temperature: a = 3.644 Å and c = 8.896 Å (Atoji, The Journal of Chemical Physics, 1970; COD 1510472). The relaxed volume is 2.0% larger. In the measured cell, the relaxed fractional coordinates put every atom within 0.02 Å of its measured place."], "notes_on_the_results": {"notes": ["Relaxed TmAu₂: space group I4/mmm, 3 atoms in the primitive cell, 20.09 Å³ per atom, 15.51 g/cm³", "Neighbours: Tm has 10 Au (8 at 2.98 and 2 at 3.00 Å) and 4 Tm at 3.67 Å. Au has 5 Au (1 at 2.95 and 4 at 3.01 Å) and 5 Tm (4 at 2.98 and 1 at 3.00 Å).", "Formation energy: −0.921 eV per atom, from hcp Tm (space group P6_3/mmc, with weak antiferromagnetic 5d moments in PBE0) and fcc Au (space group Fm-3m).", "Magnetism: no moments. Tm's 4f moment is left out, since its 4f electrons are held in the core. No lower state with moments came from a search in r²SCAN.", "r²SCAN had relaxed the crystal to 20.00 Å³ per atom.", "Band gap (PBE0): none, so it is a metal."]}, "run_times": {"this_calculation": ["Our DFT code, r²SCAN single point, 6 runs (3 atoms): from 4 s (512 k-points, light settings) to 10 s (3,888 k-points) on 4 vCPUs (AMD EPYC), summing to 34 s.", "Our DFT code, r²SCAN relaxation (3 atoms, 600 k-points, 5 steps): 9 s on 4 vCPUs (AMD EPYC).", "Our DFT code, r²SCAN relaxation (3 atoms, 3,888 k-points, 4 steps): 6 s on 16 vCPUs (AMD EPYC).", "Our DFT code, PBE0 relaxation (3 atoms, 432 k-points, 4 steps): 92 s on 16 vCPUs (AMD EPYC).", "Together these used 29 vCPU-minutes."]}}